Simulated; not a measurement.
{"formula": "C12H14BrCuN2", "space_group": "P-1", "property": "relaxed structure and formation energy", "method": {"name": "r²SCAN+rVV10", "program": "dft", "known_error": "On molecular and organic crystals with hydrogen in our tests, none with a Hubbard U, it put 14 formation energies 0.1 eV per atom below their measured enthalpies, and made volumes 5% too small, on average. Its competing phases and elements may have used any of our builds. Put on one zero, their energies agreed within 0.13 meV per atom in nine of ten, but about one magnetic run in fifty ended in another state."}, "notes": ["The hull is built from a list of measured and predicted phases of these elements, in the same method. Most of those were relaxed by a learned potential and then loosely by DFT, which in a few left the potential's cell as it was.", "In our tests the cohesive energies of 22 transition metals missed by 0.4 eV per atom on average, and a compound carries its elements' errors in proportion.", "The formation energy leaves out zero-point energy, which matters with so much hydrogen.", "The cohesive energy is relative to free atoms, and not to free molecules.", "An organic compound can lie far above the hull and still keep, since its bonds change only over high barriers.", "The groups are judged by their atoms' distances, and leave out bonds to metals.", "A label such as N1 counts that element's sites, in the structure's order.", "The formation energy is relative to N₂ molecules, H₂ molecules, fcc Cu, graphite and solid Br₂.", "Our list of phases has no other structure of this formula, so none was compared.", "r²SCAN binds monovalent Cu in halides too weakly against divalent Cu and the metal, by 0.3 to 0.5 eV for each Cu atom in our tests against measurement. So it makes the real CuCl, CuBr and CuI unstable, and halides with less Cu too stable.", "r²SCAN+rVV10 puts Cu's and Ag's filled d levels too high, so such a compound's gap is typically 0.6 to 1.1 eV too narrow, and can close."], "structure": {"cell": {"a": 7.612, "b": 8.824, "c": 9.738, "alpha": 95.81, "beta": 104.34, "gamma": 109.67}, "sites": [["N", "2i", 0.0542, 0.3434, 0.1877], ["N", "2i", 0.314, 0.5804, 0.9599], ["H", "2i", -0.0015, 0.1635, 0.0119], ["H", "2i", 0.0912, 0.5032, 0.3707], ["H", "2i", 0.0663, 0.7174, 0.5063], ["H", "2i", 0.1534, 0.0688, 0.8789], ["H", "2i", 0.1573, 0.1418, 0.6183], ["H", "2i", 0.2114, 0.3425, 0.8448], ["H", "2i", 0.211, 0.0035, 0.5044], ["H", "2i", 0.3787, 0.1092, 0.6756], ["H", "2i", 0.3621, 0.4158, 0.6514], ["H", "2i", 0.4036, 0.3649, 0.4334], ["H", "2i", 0.3131, 0.1559, 0.3423], ["H", "2i", 0.4114, 0.0799, 0.1305], ["H", "2i", 0.4479, 0.7524, 0.538], ["H", "2i", 0.4326, 0.8246, 0.0592], ["Cu", "2i", 0.1721, 0.5178, 0.0965], ["C", "2i", -0.0139, 0.1848, 0.12], ["C", "2i", 0.0346, 0.3741, 0.32], ["C", "2i", 0.0528, 0.7486, 0.613], ["C", "2i", 0.1015, 0.9438, 0.8192], ["C", "2i", 0.1245, 0.9128, 0.6827], ["C", "2i", 0.2226, 0.0489, 0.6159], ["C", "2i", 0.2981, 0.469, 0.8478], ["C", "2i", 0.3805, 0.5116, 0.7389], ["C", "2i", 0.4212, 0.7388, 0.9663], ["C", "2i", 0.4408, 0.2704, 0.3802], ["C", "2i", 0.4833, 0.6762, 0.7411], ["C", "2i", 0.4934, 0.2095, 0.1391], ["Br", "2i", 0.2099, 0.7805, 0.252]], "relaxed_in": "r²SCAN+rVV10", "before_relaxation": {"source": "a measured one from the Crystallography Open Database", "space_group": "P-1", "cell": {"a": 7.955, "b": 9.254, "c": 9.736, "alpha": 95.09, "beta": 102.34, "gamma": 112.33}, "sites": [["N", "2i", 0.0651, 0.3569, 0.1955], ["N", "2i", 0.321, 0.597, 0.9653], ["H", "2i", 0, 0.195, 0.029], ["H", "2i", 0.076, 0.481, 0.379], ["H", "2i", 0.084, 0.75, 0.529], ["H", "2i", 0.125, 0.029, 0.891], ["H", "2i", 0.136, 0.096, 0.594], ["H", "2i", 0.229, 0.38, 0.861], ["H", "2i", 0.27, 0.015, 0.554], ["H", "2i", 0.332, 0.123, 0.703], ["H", "2i", 0.334, 0.418, 0.668], ["H", "2i", 0.366, 0.322, 0.401], ["H", "2i", 0.379, 0.16, 0.374], ["H", "2i", 0.418, 0.084, 0.141], ["H", "2i", 0.418, 0.668, 0.529], ["H", "2i", 0.461, 0.82, 0.057], ["Cu", "2i", 0.1893, 0.5443, 0.114], ["C", "2i", 0.012, 0.21, 0.127], ["C", "2i", 0.034, 0.377, 0.3255], ["C", "2i", 0.058, 0.753, 0.617], ["C", "2i", 0.082, 0.923, 0.819], ["C", "2i", 0.119, 0.907, 0.69], ["C", "2i", 0.222, 0.048, 0.63], ["C", "2i", 0.3, 0.487, 0.855], ["C", "2i", 0.376, 0.528, 0.745], ["C", "2i", 0.422, 0.749, 0.959], ["C", "2i", 0.45, 0.272, 0.39], ["C", "2i", 0.476, 0.683, 0.7376], ["C", "2i", 0.498, 0.204, 0.148], ["Br", "2i", 0.2066, 0.7862, 0.2539]]}}, "values": {"formation_energy_eV_per_atom": -0.082, "energy_above_hull_meV_per_atom": 162, "cohesive_energy_eV_per_atom": 4.76, "band_gap_eV": 1.74, "gap_is_direct": true, "least_direct_gap_eV": 1.74, "density_g_per_cm3": 1.87, "volume_Å3_per_atom": 9.74, "magnetic_order": "none", "covalent_groups_of_non_metals_per_formula_unit": {"C6H7N": 2}, "dimensions_of_bonding": 0, "is_polar": false, "nearest_neighbours_Å": {"H–C": 1.08, "N–C": 1.34, "C–C": 1.38, "N–Cu": 1.92, "Cu–Br": 2.52}, "neighbours": {"N1 and N2": "2 C at 1.34 to 1.35 Å (117° apart) and 1 Cu at 1.92 Å", "H1, H2, H3, H4, H5, H6, H7, H8, H9, H10, H11, H12, H13 and H14": "1 C at 1.08 to 1.10 Å", "Cu": "2 N at 1.92 Å (146° apart), 1 Br at 2.52 Å and 1 Cu at 2.72 Å [CuN₂Br, with angles of 106, 107 and 146°]", "C1, C2, C7 and C9": "1 H at 1.08 to 1.09 Å, 1 N at 1.34 to 1.35 Å and 1 C at 1.38 Å (N–C–C 123°)", "C3, C4, C8 and C12": "1 H at 1.08 to 1.09 Å and 2 C at 1.38 to 1.40 Å (C–C–C 120°)", "C5 and C11": "3 C at 1.39 to 1.49 Å", "C6 and C10": "3 H at 1.09 to 1.10 Å and 1 C at 1.49 Å", "Br": "1 Cu at 2.52 Å"}, "lowest_mixture_of_other_formulas": [{"formula": "C", "share_of_atoms": 0.342}, {"formula": "CH4", "space_group": "I-43m", "share_of_atoms": 0.292, "formation_energy_eV_per_atom": -0.258, "structure_is_from": "the Materials Project"}, {"formula": "NH4Br", "space_group": "P-43m", "share_of_atoms": 0.2, "formation_energy_eV_per_atom": -0.6, "structure_is_from": "the Materials Project"}, {"formula": "NH3", "space_group": "P2_13", "share_of_atoms": 0.133, "formation_energy_eV_per_atom": -0.365, "structure_is_from": "the Materials Project"}, {"formula": "Cu", "share_of_atoms": 0.033}], "energy_above_that_mixture_meV_per_atom": 162}, "measured": ["Measured at an unlisted temperature: a = 7.955 Å, b = 9.254 Å, c = 9.736 Å, α = 95.09°, β = 102.34° and γ = 112.33° (Jedrzejas et al., Acta Crystallographica C, 1993; COD 2001882). The relaxed volume is 8.1% smaller. In the measured cell, the relaxed fractional coordinates put every atom but H within 0.26 Å of its measured place, and every H within 0.72 Å. A measured place of H is often rough, above all where it was found with X-rays, which hardly see H and put it too near the atom that it is bonded to. One C atom's 2 nearest C in the measured crystal lie at a mean of 1.36 Å, and in the relaxed one the same atoms lie at a mean of 1.39 Å. Either the calculation or the measurement may be at fault, since published coordinates are often much less sure than the cell."], "notes_on_the_results": {"notes": ["DFT reaches this structure both by itself and after a learned potential has taken the relaxation's first steps. No distortion of lower symmetry was looked for, except any that an order of spins or orbitals brings, so the crystal may be unstable against one.", "Its volume ends 8% smaller than in the measured structure from which it began. The calculation leaves out thermal and zero-point expansion.", "The strongest bonds, judged by their lengths, form separate Cu₂C₂₄N₄H₂₈Br₂ groups, and the shortest contact between those is H–H at 2.23 Å. Between atoms other than H it is N–C at 3.27 Å.", "No moments survive from a start with parallel spins.", "The band gap is direct, at the zone-boundary point k = (0, 0.5, −0.5). Here k is in the reciprocal axes of the conventional cell."]}, "run_times": {"relaxation_and_ground_state": ["The learned potential PET-MAD, first guess at the structure, which DFT may not use (60 atoms): 33 s on 4 vCPUs (AMD EPYC).", "r²SCAN+rVV10 single point, 2 runs (60 atoms, 18 k-points, spin-polarised): 26 to 37 s each on 16 vCPUs (Intel Xeon).", "r²SCAN+rVV10 relaxation, 5 runs (60 atoms): from 13 s (18 k-points, 2 steps) to 1.7 min (18 k-points, 14 steps) on 16 vCPUs (Intel Xeon), summing to 3.5 min.", "r²SCAN+rVV10 single point with band energies, 2 runs (60 atoms, 18 k-points): 19 s (bands at 23 k-points) and 41 s (bands at 77 k-points) on 16 vCPUs (Intel Xeon).", "Together these used 91 vCPU-minutes."]}}